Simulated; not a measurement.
{"formula": "Ag3PdF7", "space_group": "Cm", "property": "Pockels effect", "method": {"name": "r²SCAN perturbation theory for χ⁽²⁾, the Raman tensors, the Born charges and the vibrations at Γ, in a clamped cell at 0 K and at low optical frequency", "program": "The DFT code, with our own scripts for combining those by Veithen, Gonze and Ghosez's formula", "known_error": "In our tests on three crystals whose gaps in r²SCAN are under 1.5 eV, CdSe's r was 0.9 times the measured one, GaAs's 1.4 times, and CuCl's had the wrong sign."}, "notes": ["r is in Voigt's notation, with x along a, y along b and z normal to both. Symmetry gives the entries that aren't listed, and all change sign in the inverted crystal.", "Each largest value is over all polarisations of the light and directions of the field. The field's sense, which isn't given, is the one that makes r positive, and its parts' signs follow that.", "A field E changes the refractive index n by −n³rE/2.", "The electrons' and the ions' parts are given for the six largest entries only.", "The remaining notes are on the crystal's structure and ground state.", "r²SCAN puts Cu's and Ag's filled d levels too high, so such a compound's gap is typically 1 to 2 eV too narrow, and can close."], "caution": "The crystal's structure or ground state is in some doubt; see the notes after the results.", "values": {"largest_r_pm_per_V": 11.7, "largest_n3r_pm_per_V": 133, "largest_n3r_over_the_permittivity_along_the_field_pm_per_V": 15.0, "of_the_largest_r": {"light_polarised": "at θ = 37° from z and φ = 180° from x", "field": "at θ = 62° from z and φ = 180° from x", "electrons_part_pm_per_V": 11.0, "ions_part_pm_per_V": 0.65, "clamped_permittivity_along_the_field": 8.45, "vibrations_that_give_most": [{"frequency_cm-1": 98, "part_pm_per_V": 4.87, "kinetic_energy": "87% on F and 13% on Ag"}, {"frequency_cm-1": 95, "part_pm_per_V": -4.8, "kinetic_energy": "46% on Ag, 38% on F and 16% on Pd"}, {"frequency_cm-1": 332, "part_pm_per_V": -1.48, "kinetic_energy": "90% on F and 10% on Ag"}]}, "of_the_largest_n3r": {"light_polarised": "at θ = 48° from z and φ = 0° from x", "field": "at θ = 41° from z and φ = 0° from x", "refractive_index": 3.115, "r_pm_per_V": 4.39, "electrons_part_pm_per_V": 7.84, "ions_part_pm_per_V": -3.45, "vibrations_that_give_most": [{"frequency_cm-1": 451, "part_pm_per_V": -3.41, "kinetic_energy": "99% on F"}]}, "of_the_largest_n3r_over_the_permittivity": {"light_polarised": "at θ = 22° from z and φ = 180° from x", "field": "at θ = 53° from z and φ = 180° from x", "refractive_index": 2.252, "r_pm_per_V": 10.8, "electrons_part_pm_per_V": 10.3, "ions_part_pm_per_V": 0.5, "clamped_permittivity_along_the_field": 8.18, "vibrations_that_give_most": [{"frequency_cm-1": 95, "part_pm_per_V": -3.11, "kinetic_energy": "46% on Ag, 38% on F and 16% on Pd"}, {"frequency_cm-1": 98, "part_pm_per_V": 3.0, "kinetic_energy": "87% on F and 13% on Ag"}]}, "r_pm_per_V": {"r51": -6.47, "r31": 5.24, "r33": -5.06, "r21": 3.92, "r62": 3.82, "r13": -3.57, "r42": -2.86, "r23": -2.2, "r11": 2.2, "r53": 0.92}, "electrons_parts_pm_per_V": {"r51": -6.84, "r31": 2.25, "r33": -6.68, "r21": 1.13, "r62": 1.35, "r13": -7.47}, "ions_parts_pm_per_V": {"r51": 0.37, "r31": 2.99, "r33": 1.62, "r21": 2.79, "r62": 2.46, "r13": 3.9}, "refractive_indices_for_light_polarised": {"along b": 2.122, "at θ = 43° from z and φ = 180° from x": 2.179, "at θ = 47° from z and φ = 0° from x": 3.115}}, "structure": {"cell": {"a": 7.78, "b": 7.771, "c": 5.798, "beta": 118.3}, "sites": [["Ag", "2a", 0, 0, 0], ["Ag", "4b", 0.0012, 0.2366, 0.406], ["Pd", "2a", 0.4944, 0, -0.0852], ["F", "2a", 0.3564, 0, 0.1218], ["F", "2a", 0.6437, 0, 0.7268], ["F", "2a", 0.98, 0, 0.602], ["F", "4b", 0.1586, 0.3161, 0.1444], ["F", "4b", 0.3318, 0.1788, 0.6825]], "relaxed_in": "r²SCAN", "starting_structure": "a calculated one from the Alexandria database"}, "ground_state": {"method": "r²SCAN", "program": "dft", "energy_above_hull_meV_per_atom": 29, "magnetic_order": "none"}, "notes_on_the_results": {"notes": ["The electrons' response keeps r²SCAN's own gap, which is about 0.9 eV on its k-mesh, though a mesh can miss the band edges. The cell is clamped, as above its acoustic resonances, so the part that a piezoelectric strain adds is left out.", "The remaining notes are on the crystal's structure and ground state.", "The crystal's relaxation moved far from the starting structure."]}, "run_times": {"this_property": ["r²SCAN DFPT Raman tensors and χ⁽²⁾ with their ground state (11 atoms, 100 k-points, 8×8×8 k-mesh for the density and further k-points of its own for the field's response): 13 min on 16 vCPUs (Intel Xeon).", "r²SCAN DFPT Γ-point phonons, permittivity and Born charges with their ground state (11 atoms, 144 k-points, further k-points of its own for the field's response): 2.1 min on 16 vCPUs (Intel Xeon).", "r²SCAN DFPT Γ-point phonons with their ground state (11 atoms, 567 k-points): 4.0 min on 16 vCPUs (Intel Xeon).", "Together these used 5.0 vCPU-hours."]}}